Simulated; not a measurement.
{"formula": "C16H16F3NO4", "space_group": "P-1", "property": "band gap", "method": {"name": "HSE06, without phonons or spin–orbit coupling, but for the values that name the coupling", "program": "dft", "known_error": ""}, "notes": ["HSE06's band edges were sought on its k-mesh, at points where the ground state's bands lie at or near their edges, and where its own levels pointed to a narrower gap. So a place that symmetry doesn't fix is usually taken from those bands, and is only rough.", "Coordinates of k are in the reciprocal axes of the conventional cell."], "values": {"band_gap_eV": 3.6, "gap_type": "indirect, but nearly direct", "valence_top_at": "near k = (0.17, 0.25, −0.04)", "conduction_bottom_at": "zone-boundary point k = (0, 0, 0.5)", "least_direct_gap_eV": 3.62, "least_direct_gap_at": "zone-boundary point k = (0, 0.5, 0)", "band_gap_with_spin_orbit_eV": 3.6}, "structure": {"cell": {"a": 6.755, "b": 10.13, "c": 11.044, "alpha": 104.46, "beta": 102.8, "gamma": 94.52}, "sites": [["C", "2i", 0.0601, 0.2007, 0.1736], ["C", "2i", 0.0858, 0.8077, 0.9536], ["C", "2i", 0.2029, 0.3273, 0.2608], ["C", "2i", 0.2158, 0.4567, 0.2153], ["C", "2i", 0.2104, 0.988, 0.6179], ["C", "2i", 0.2279, 0.3768, 0.4021], ["C", "2i", 0.2413, 0.3113, 0.4985], ["C", "2i", 0.2397, 0.5204, 0.432], ["C", "2i", 0.2427, 0.7068, 0.318], ["C", "2i", 0.2659, 0.3913, 0.626], ["C", "2i", 0.2618, 0.5996, 0.5565], ["C", "2i", 0.2747, 0.534, 0.6547], ["C", "2i", 0.2847, 0.2051, 0.1855], ["C", "2i", 0.2947, 0.3944, 0.846], ["C", "2i", 0.3411, 0.0293, 0.7547], ["C", "2i", 0.3868, 0.1041, 0.2458], ["H", "2i", -0.0012, 0.1362, 0.2254], ["H", "2i", 0.1032, 0.8945, 0.5994], ["H", "2i", 0.1138, 0.7531, 0.3472], ["H", "2i", 0.1207, 0.0702, 0.6043], ["H", "2i", 0.1553, 0.4397, 0.8545], ["H", "2i", 0.2369, 0.2009, 0.4786], ["H", "2i", 0.2381, 0.709, 0.2195], ["H", "2i", 0.2496, 0.0568, 0.8246], ["H", "2i", 0.2693, 0.7104, 0.5788], ["H", "2i", 0.2914, 0.5952, 0.7527], ["H", "2i", 0.3108, 0.3196, 0.9016], ["H", "2i", 0.3035, 0.9717, 0.5478], ["H", "2i", 0.341, 0.2272, 0.1069], ["H", "2i", 0.3864, 0.7652, 0.3827], ["H", "2i", 0.4286, 0.474, 0.8834], ["H", "2i", 0.4608, 0.1148, 0.7705], ["O", "2i", 0.2152, 0.463, 0.1065], ["O", "2i", 0.2818, 0.3195, 0.7158], ["O", "2i", 0.3161, 0.043, 0.3116], ["O", "2i", 0.438, 0.9155, 0.7884], ["N", "2i", 0.2281, 0.5647, 0.3206], ["F", "2i", 0.0053, 0.198, 0.9514], ["F", "2i", 0.2089, 0.931, 0.994], ["F", "2i", 0.2108, 0.7107, 0.9465]], "relaxed_in": "r²SCAN+rVV10", "starting_structure": "a measured one from the Crystallography Open Database"}, "ground_state": {"method": "r²SCAN+rVV10", "program": "dft", "energy_above_hull_meV_per_atom": 260, "band_gap_eV": 2.8, "magnetic_order": "none"}, "notes_on_the_results": {"notes": ["Spin–orbit coupling doesn't change the gap in r²SCAN on this structure, and so is taken not to change HSE06's.", "The remaining notes are on the crystal's structure and ground state.", "Its volume ends 6% smaller than in the measured structure from which it began. The calculation leaves out thermal and zero-point expansion."]}, "run_times": {"this_property": ["HSE06 single point with band energies (80 atoms, 16 k-points, bands at 5 k-points): 73 s on 32 vCPUs (Intel Xeon).", "r²SCAN single point, 2 runs (80 atoms): 25 s (16 k-points) and 33 s (60 k-points) on 16 vCPUs (Intel Xeon).", "r²SCAN single point with band energies, 2 runs (80 atoms, 16 k-points): 29 s (bands at 31 k-points) and 66 s (bands at 78 k-points) on 16 vCPUs (Intel Xeon).", "r²SCAN+SOC single point with band energies (80 atoms, 16 k-points, with a search for the band edges over many further k-points): 58 s on 16 vCPUs (Intel Xeon).", "Together these used 95 vCPU-minutes.", "Of these, the runs added for a study of the band edges with spin–orbit coupling (methods run: r²SCAN, r²SCAN+SOC) used 56 vCPU-minutes.", "A calculation may also rest on runs that weren't added for it."]}}